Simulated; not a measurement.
{"formula": "Ba2NdUO6", "space_group": "C2/m", "property": "effective masses", "method": {"name": "r²SCAN+U without spin–orbit coupling or phonons, as the bare bands' conductivity masses, averaged over each edge's carriers at 300 K", "program": "Our DFT code and BoltzTraP2 26.3.1"}, "notes": ["A carrier's mass is the harmonic mean over directions.", "The distance to the next band is the least at one k-point, among the states within 0.1 eV of the edge.", "Real 4f levels, which are left out, can lie within the gap, and then take the place of a band edge.", "The moments are held in their order, which a real crystal may have lost at 300 K. Another order, even of nearly the same energy, can halve or double a heavy mass.", "Values are capped at 50 mₑ. A heavier mass is only rough, and the interpolation's noise can make it far too light.", "These masses can depend strongly on the U, and with the same U two codes differed by a quarter in one of our tests. Real carriers in such a crystal may hop as small polarons, which are left out.", "In reality an actinide's 5f bands are much changed by spin–orbit coupling and by correlation, which are left out, so the figures for any edge that is made of them are only a rough guide.", "The remaining notes are on the crystal's structure and ground state.", "Nd is calculated as trivalent, with its 4f electrons held in the core, so their moment and levels are left out. Its PAW file is pslibrary's, regenerated with an added f projector that was set by agreement with VASP.", "The ground state's moments on uranium are the spins alone, without the orbital moments that spin–orbit coupling brings. The real moments on uranium, and their order, may be quite different, or they may vanish.", "The ground state's band edges weren't searched for again with spin–orbit coupling, so its gap with that may be too wide. VASP's runs for spin–orbit coupling didn't start from the ground state's filling of the orbitals, and with a U they may have ended in others.", "In our tests on UO₂, CeO₂ and CeF₃, the gap in r²SCAN+U was about 1 to 3 eV too narrow (against the measured gaps in Chen and Kaltsoyannis, J. Phys. Chem. C 126, 11426, 2022; Lukens et al., Chemical Science, 2023; and Itoh et al., Journal of Luminescence, 2009).", "With spin–orbit coupling a gap in r²SCAN+U is usually too narrow, so it needn't be nearer the real one than the gap without.", "The ground state's values with spin–orbit coupling are our DFT code's without it, plus the changes that VASP finds in r²SCAN+U, since our DFT code can't add it with our PAW files that hold 4f electrons in the core.", "r²SCAN+U can choose the wrong magnetic order, or give one to a crystal that really has none."], "caution": "Some of these results are doubtful; see the notes after them.", "structure": {"cell": {"a": 10.79, "b": 6.247, "c": 6.302, "beta": 125.38}, "sites": [["Ba", "4i", 0.249, 0, 0.7378], ["Nd", "2a", 0, 0, 0], ["U", "2d", 0, 0.5, 0.5], ["O", "4i", 0.2629, 0, 0.1746], ["O", "8j", 0.0499, 0.2594, 0.3127]], "relaxed_in": "r²SCAN+U (U = 1 eV on uranium)", "starting_structure": "a calculated one from the Open Quantum Materials Database"}, "values": {"electron_mass_mₑ": 2.6, "electron_masses_by_direction_mₑ": {"along b": 2.0, "at 12° from [10−1]": 2.5, "at 23° from [101]": 4.1}, "electron_density_of_states_mass_mₑ": 3.3, "effective_density_of_conduction_states_at_300_K_per_cm3": 1.5e+20, "distance_to_the_next_conduction_band_of_its_spin_eV": 0.07, "hole_mass_mₑ": "over 50", "hole_masses_by_direction_mₑ": {"along b": "over 50", "at 17° from c": "over 50", "at 17° from the normal to the bc plane": "over 50"}, "hole_density_of_states_mass_mₑ": 35, "effective_density_of_valence_states_at_300_K_per_cm3": 5.2e+21, "distance_to_the_next_valence_band_of_its_spin_eV": 1.31}, "ground_state": {"method": "r²SCAN+U", "program": "our DFT code", "energy_above_hull_meV_per_atom": 0, "magnetic_order_without_4f_moments": "antiferromagnetic", "kind_of_order_is_decided_in_this_method": false}, "notes_on_the_results": {"notes": ["Holes: 3200 mₑ along b, 5400 at 17° from c and 7800 at 17° from the normal to the bc plane, with a harmonic mean of 4800. Their density-of-states mass, with all bands and valleys, is 35.1 mₑ. At the edge's own wavevector, the next band of its spin lies 1.57 eV lower. Among the states within 0.1 eV of the edge, that vertical distance falls to about 1.31 eV.", "The magnetic cell is twice as large as the crystal's primitive cell. That folds the bands, so the next band can be the same one, brought from another wavevector.", "The remaining notes are on the crystal's structure and ground state.", "Learned potentials relaxed some other structures of this formula and put them higher, and DFT didn't calculate them, so one may still be lower.", "The magnetic order is undecided, since the lowest states are too close to rank with confidence.", "The gap depends on the order: in r²SCAN+U and on the same k-points, another state, with a net moment of 1.0 μB per formula unit, has a gap that is 0.08 eV narrower."], "on_the_method": {"known_error": "We have no test on magnets or on bands as narrow as its holes', whose masses depend strongly on the functional and the U, and whose real carriers often hop as small polarons."}}, "run_times": {"this_property": ["Our DFT code, r²SCAN+U single point with band energies, 6 runs (20 atoms, 108 k-points, spin-polarised): from 40 s (bands at 1 k-point) to 4.1 min (bands at 299 k-points) on 16 vCPUs, summing to 12 min.", "BoltzTraP2, band interpolation and Boltzmann transport (20 atoms, 20 bands, 397 irreducible k-points): 7 s on 4 vCPUs (AMD EPYC).", "Together these used 3.1 vCPU-hours."]}}